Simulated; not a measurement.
{"formula": "Ba9Ca3Mo4N16", "space_group": "P2_1", "property": "Bader charges", "method": {"name": "r²SCAN, with Bader's analysis of the density", "program": "our DFT code", "known_error": "In our tests on over 100 crystals, our DFT code's and VASP's mean charges of an element differed by 0.01 e in the median, and by about 0.3 e at most, in perchlorates, where our DFT code's match a calculation with all the electrons."}, "notes": ["Sites are numbered by element in the order of the structure's list, and are given only where an element's atoms differ by 0.05 e or more.", "A Bader charge is not an oxidation state: in a salt it's usually smaller, and in an alloy it also counts how the atoms share the space.", "Our own script averages the atoms' charges, and gives any maximum of the density on a bond between two like atoms of a non-metal or metalloid to those atoms.", "The remaining notes are on the crystal's structure and ground state.", "The gap in r²SCAN is typically 20 to 30% too narrow, by our tests."], "structure": {"cell": {"a": 10.038, "b": 10.481, "c": 12.045, "beta": 89.71}, "sites": [["Ba", "2a", 0.0441, 0, 0.1153], ["Ba", "2a", 0.0591, 0.4979, 0.3806], ["Ba", "2a", 0.125, 0.7039, 0.6458], ["Ba", "2a", 0.1328, 0.192, 0.8541], ["Ba", "2a", 0.2144, 0.1049, 0.3905], ["Ba", "2a", 0.3707, 0.2772, 0.1405], ["Ba", "2a", 0.3668, 0.7564, 0.3548], ["Ba", "2a", 0.4467, 0.4693, 0.8807], ["Ba", "2a", 0.4431, 0.9649, 0.6167], ["Ca", "2a", 0.2171, 0.6209, 0.1023], ["Ca", "2a", 0.2911, 0.3541, 0.6076], ["Ca", "2a", 0.2819, 0.8494, 0.8983], ["Mo", "2a", 0.0338, 0.3329, 0.1149], ["Mo", "2a", 0.0296, 0.8209, 0.3744], ["Mo", "2a", 0.4498, 0.6379, 0.6175], ["Mo", "2a", 0.4673, 0.1382, 0.8789], ["N", "2a", 0.0689, 0.4507, 0.6912], ["N", "2a", 0.0783, 0.9421, 0.8064], ["N", "2a", 0.0778, 0.7345, 0.9744], ["N", "2a", 0.0921, 0.2168, 0.5538], ["N", "2a", 0.1196, 0.2253, 0.2127], ["N", "2a", 0.1181, 0.7216, 0.2681], ["N", "2a", 0.165, 0.412, 0.0268], ["N", "2a", 0.1548, 0.8799, 0.4764], ["N", "2a", 0.3196, 0.5681, 0.5257], ["N", "2a", 0.3389, 0.0598, 0.9687], ["N", "2a", 0.3734, 0.7417, 0.7275], ["N", "2a", 0.3812, 0.2439, 0.7772], ["N", "2a", 0.4201, 0.5259, 0.1971], ["N", "2a", 0.4235, 0.7389, 0.0309], ["N", "2a", 0.4391, 0.2414, 0.4699], ["N", "2a", 0.4506, 0.008, 0.3194]], "relaxed_in": "r²SCAN", "starting_structure": "a calculated one from the Materials Project"}, "values": {"mean_charges_e": {"Ba": 1.42, "Ca": 1.5, "Mo": 2.06, "N": -1.59}, "charges_of_unlike_sites_e": {"Ba1": 1.42, "Ba2": 1.43, "Ba3": 1.41, "Ba4": 1.42, "Ba5": 1.38, "Ba6": 1.42, "Ba7": 1.41, "Ba8": 1.43, "Ba9": 1.44, "N1": -1.59, "N2": -1.59, "N3": -1.62, "N4": -1.58, "N5": -1.57, "N6": -1.6, "N7": -1.61, "N8": -1.57, "N9": -1.58, "N10": -1.6, "N11": -1.61, "N12": -1.59, "N13": -1.61, "N14": -1.62, "N15": -1.6, "N16": -1.57}, "mean_basin_volumes_Å3": {"Ba": 26.3, "Ca": 13.5, "Mo": 11.8, "N": 19.3}}, "ground_state": {"method": "r²SCAN", "program": "our DFT code", "energy_above_hull_meV_per_atom": 8, "magnetic_order": "none"}, "run_times": {"this_property": ["Our DFT code, r²SCAN single point with Bader charges (64 atoms, 36 k-points): 97 s on 16 vCPUs (AMD EPYC)."]}}